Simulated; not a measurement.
{"defect": "Hf in place of Mo", "place": "in the electrode's outer plane at interface 1", "stack": "monoclinic HfO₂(010) between Mo(110) electrodes with 5.6 more O per nm²", "series": ["The electrode's outermost Mo site at interface 1, in a stack of monoclinic HfO₂(010) between Mo(110) electrodes with 5.6 more O per nm², by what takes it", "Hf in place of Mo, in a stack of monoclinic HfO₂(010) between Mo(110) electrodes with 5.6 more O per nm², by its depth"], "model": "The clean cell has 255 atoms and an area of 107 Å², with sides of 10.6 and 10.2 Å. It repeats the electrode and the oxide with no vacuum, so it's a shorted capacitor with two interfaces, whose outer planes of metal are 21.5 Å apart. The electrode is 5 atomic planes of bcc Mo(110). It's strained by +2.5% and −1.0% in the plane, to fit the oxide, which has r²SCAN's lattice. The oxide has 6 O atoms beyond its formula for each interface. From interface 1 to 2, its planes of 8 cations have 14, 16, 16, 16, 16, 16, 16 and 14 O atoms before, between and after them. The learned potential PET-MAD annealed its faces from 2200 K, with springs that kept the electrode whole and the layers from mixing. r²SCAN took the lowest of 3 such stacks, tried 14 local disturbances on it (none of the last round lowered it by over 0.06 eV), and relaxed its atoms and period. It is one model, and a real interface has many structures.", "method": "Plane-wave PAW DFT, with waves that fade out about a cutoff of 510 eV and end at 561, a shifted 2×2×1 k-mesh and 0.2 eV of Gaussian smearing, extrapolated to none. The meta-GGA r²SCAN relaxed all the atoms. The screened hybrid HSE06, the meta-GGA LAK and the GGA PBEsol are single points on its structures. Each functional's last run had a search for lower electronic states, and a free spin unless a note says otherwise. A hybrid gives the oxide the widest gap of these, and is the least suited to the metal. The learned potential PET-MAD relaxed 11 starts at this site. r²SCAN relaxed 1 of the resulting forms. Before r²SCAN's lowest form was chosen, another learned potential relaxed 64 distortions of the best so far, which gave no new form to try. The lattice is the clean stack's. Every formation energy includes r²SCAN's step to a 4×4×1 mesh, which is +0.02 eV. The oxide's band edges are its bulk's in the same functional, lined up by the potential at its inner atoms. The cell is neutral, so any charge on the defect comes from the electrodes, whose Fermi level sets it. Every value is for this cell's 9.4 × 10¹³ defects per cm², with no correction to a lone defect. Inside the oxide that density favours smaller charges, lowers a positive defect's levels and raises a negative one's. No value has vibrations or temperature.", "known_errors": "Against 10 measured barriers for electrons, in stacks with stoichiometric interfaces, HSE06 was 1.34 eV off on average (42% of their size), mostly too low. That failed our check, as it did no better between like cases than predicting no change. Against 8 measured barriers for electrons, in stacks with oxidised interfaces, HSE06 was 0.80 eV off on average (25% of their size), mostly too low. That failed our check, as it did no better between like cases than predicting no change. A defect's shift of the barrier had the measured sign in 9 of 9 cases in HSE06, as a median over sites, though 7 of those medians were under 0.1 eV. No formation energy or size of a shift was checked. Where this model's barriers differ from a real gate's, a defect inside the oxide can take another charge there, and its energy differs by about its charge times that. In r²SCAN, doubling the cell's area (at one k-point) lowered the formation energies of charged defects inside the oxide by 0.07 to 0.21 eV in HfO₂ (four cases, averaging 3.5% of their mean size) and by 0.4 to 0.5 eV in SiO₂ (three, 23%). It moved two in amorphous Al₂O₃ by −0.1 and +0.7 eV, the second of which had rebuilt the small cell's glass, and two at an interface by up to 0.06 eV. A harder search, from other random starts, agreed within 0.02 eV in 22 of 23 sampled cases, and lowered one O vacancy in a glass by 1.4 eV (23%). Both used only PET-MAD. Further starts from another learned potential lowered 5 of 50 cases by over 0.1 eV, by a median of 0.4 eV (19%) and up to 4.8, and the method says whether this case had those. No search annealed, so a lower form can still be missed, above all in a glass.", "conventions": "A formation energy exchanges atoms with hcp Hf and bcc Mo. A solid element has its r²SCAN structure and no spin, and a hybrid's energy for a metal is a doubtful zero. Edges and peaks count from the Fermi level, and the near atoms' places from the defect, with z rising through the oxide from interface 1 to 2. The barrier runs from the Fermi level to the oxide's conduction edge. The bands' shift fades towards a far electrode because the two are shorted. The barrier's shift follows that of the bands back to the nearer interface, and a positive one raises the electrode's effective work function.", "the_site_in_the_clean_stack_in_r²SCAN": [{"atom": "Mo75", "bonds_angstrom": ["O 2.18", "O 2.22", "Mo 2.56", "Mo 2.64", "Mo 2.66", "Mo 2.68", "Mo 2.88", "Mo 3.07", "Mo 3.12", "Mo 3.14", "Mo 3.19"], "bader_charge": 0.45}], "formation_energy_eV": {"HSE06": -1.95, "LAK": -1.54, "r²SCAN": -1.85, "PBEsol": -1.87}, "electron_barrier_of_the_clean_interface_eV": {"HSE06": 1.72, "LAK": 1.47, "r²SCAN": 1.32, "PBEsol": 1.06}, "shift_of_that_barrier_eV": {"HSE06": 0.0, "LAK": 0.0, "r²SCAN": 0.01, "PBEsol": 0.01}, "agreement_of_the_functionals": {"formation_energy": "the same sign in all, with a spread of 0.41 eV, or 23% of its mean size", "shift_of_the_barrier": "within 0.02 eV of zero in all, with a spread of 0.01 eV"}, "relaxed_structure": {"r²SCAN": {"bonds_angstrom": {"Hf256": {"O80": 2.12, "O76": 2.33, "O244": 2.35, "Mo74": 2.73, "Mo68": 2.8, "Mo60": 2.9, "Mo57": 2.91, "Mo71": 3.01, "Mo59": 3.22, "Mo58": 3.31, "Mo72": 3.32}}, "new_bonds_between_host_atoms_angstrom": {"Mo71–O77": 2.53}, "broken_bonds_angstrom": {"Mo74–O76": 2.93}, "largest_move_of_a_host_atom_angstrom": {"within 5 Å": 0.45, "beyond": 0.12}, "near_atoms_angstrom": {"Hf256": [0.0, 0.0, 0.0], "O80": [0.05, 1.32, 1.66], "O76": [-1.53, -0.82, 1.55], "O244": [0.95, -1.62, 1.41], "Mo74": [-0.21, -2.71, -0.25], "Mo68": [0.26, 2.78, -0.24], "Mo60": [-1.23, 1.05, -2.4], "Mo57": [1.26, -0.94, -2.44], "Mo63": [-2.9, -0.65, -0.09], "Mo71": [2.89, 0.77, -0.29], "Hf88": [-0.17, -0.3, 3.02], "Mo70": [2.46, -1.88, -0.26], "Mo59": [-1.49, -1.65, -2.33], "Mo58": [1.48, 1.73, -2.41], "Mo72": [-2.38, 2.27, -0.39], "O81": [-3.34, 1.14, 0.93], "Hf84": [1.63, 2.54, 2.47]}}}, "electrons": {"HSE06": {"oxide_edges_nearest_the_defect_in_the_clean_stack_eV": {"valence": -3.96, "conduction": 1.72}, "bader_charges": {"Hf256": 1.73, "O80": -1.38, "O76": -1.35, "O244": -1.38, "Mo74": 0.37, "Mo68": 0.23, "Mo60": -0.11}, "their_changes_from_the_clean_stack": {"O80": -0.03, "O76": -0.05, "O244": -0.04, "Mo74": -0.36, "Mo68": -0.17, "Mo60": -0.16}, "spin_on_the_near_atoms_muB": 0.0, "shift_of_the_oxide's_bands_eV_by_distance_from_that_interface": {"4 Å": -0.02, "8 Å": 0.0, "11 Å": -0.01, "14 Å": 0.0, "17 Å": -0.01}}, "LAK": {"oxide_edges_nearest_the_defect_in_the_clean_stack_eV": {"valence": -3.34, "conduction": 1.47}, "bader_charges": {"Hf256": 1.78, "O80": -1.38, "O76": -1.36, "O244": -1.38, "Mo74": 0.35, "Mo68": 0.21, "Mo60": -0.1}, "their_changes_from_the_clean_stack": {"O80": -0.03, "O76": -0.05, "O244": -0.04, "Mo74": -0.38, "Mo68": -0.19, "Mo60": -0.18}, "spin_on_the_near_atoms_muB": 0.0, "shift_of_the_oxide's_bands_eV_by_distance_from_that_interface": {"4 Å": -0.01, "8 Å": 0.01, "11 Å": 0.0, "14 Å": 0.0, "17 Å": 0.0}}, "r²SCAN": {"oxide_edges_nearest_the_defect_in_the_clean_stack_eV": {"valence": -3.26, "conduction": 1.32}, "bader_charges": {"Hf256": 1.67, "O80": -1.35, "O76": -1.33, "O244": -1.35, "Mo74": 0.37, "Mo68": 0.23, "Mo60": -0.1}, "their_changes_from_the_clean_stack": {"O80": -0.03, "O76": -0.05, "O244": -0.04, "Mo74": -0.35, "Mo68": -0.17, "Mo60": -0.16}, "spin_on_the_near_atoms_muB": 0.0, "shift_of_the_oxide's_bands_eV_by_distance_from_that_interface": {"4 Å": -0.01, "8 Å": 0.01, "11 Å": 0.0, "14 Å": 0.0, "17 Å": 0.0}}, "PBEsol": {"oxide_edges_nearest_the_defect_in_the_clean_stack_eV": {"valence": -2.92, "conduction": 1.06}, "bader_charges": {"Hf256": 1.53, "O80": -1.29, "O76": -1.27, "O244": -1.29, "Mo74": 0.38, "Mo68": 0.24, "Mo60": -0.09}, "their_changes_from_the_clean_stack": {"O80": -0.03, "O76": -0.05, "O244": -0.04, "Mo74": -0.32, "Mo68": -0.15, "Mo60": -0.13}, "spin_on_the_near_atoms_muB": 0.0, "shift_of_the_oxide's_bands_eV_by_distance_from_that_interface": {"4 Å": -0.01, "8 Å": 0.01, "11 Å": 0.0, "14 Å": 0.0, "17 Å": 0.0}}}, "run_times": ["search of the defect's forms with the learned potential PET-MAD (255 atoms): 148 s on 16 vCPUs (AMD EPYC).", "relaxation with r²SCAN, 2 runs (255 atoms): 154 to 433 s each on 16 vCPUs (AMD EPYC, Intel Xeon 6975P-C).", "single point with r²SCAN, 4 runs (255 atoms): 282 to 2,256 s each on 32 vCPUs (AMD EPYC, Intel Xeon).", "relaxations with a learned potential, and not DFT (255 atoms): 13 s on one shared H100.", "single point with HSE06, 2 runs (255 atoms): 253 to 300 s each on one H100.", "run in the DFT code that needed a larger machine (255 atoms): 3,385 s on 60 vCPUs (AMD EPYC).", "single point with LAK, 2 runs (255 atoms): 1,168 to 1,455 s each on 32 vCPUs (AMD EPYC, Intel Xeon).", "single point with PBEsol, 2 runs (255 atoms): 464 to 1,241 s each on 32 vCPUs (AMD EPYC, Intel Xeon)."]}